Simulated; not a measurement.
{"formula": "Ho4NiGa12", "space_group": "Im-3m", "property": "surface energy and work function", "of": {"face": "(1 1 0)", "terminations": ["2 Ga, with Ho2Ga2 at 1.27 Å beneath it as cut", "2 Ga, with Ho2NiGa2 at 1.50 Å beneath it as cut"]}, "method": {"name": "r²SCAN on a slab", "program": "our DFT code", "known_error": "In our r²SCAN tests, work functions were 0.2 eV too low on average and up to 0.7 (37 faces of 16 crystals), and five elements' mean surface energies within 21% of measurement; compounds' are untested."}, "notes": ["The slab has no spin, so any moment that Ni would take up at the face is left out.", "The surface stress is rough: in our test on one face of a metal, it went from 0.8 to 1.9 N/m with the mesh and the thickness.", "The cut breaks 23.6 Ho–Ga (3.00 to 3.01 Å), 15.8 Ga–Ga (2.78 to 3.00 Å) and 3.9 Ni–Ga (2.44 Å) bonds per nm², for the two new faces together.", "The slab's two sides differ, so its energy and stress are their means, and any pair of numbers is in the order of the terminations.", "The slab is bare and stoichiometric. A learned potential (PET-OMat) chose its cut and starting positions, from which r²SCAN relaxed it, with its middle held. A reconstruction may have been missed, and no other thickness was tried.", "The remaining notes are on the crystal's structure and ground state.", "Ho is calculated as trivalent, with its 4f electrons held in the core, so their moment and levels are left out. Its PAW file is pslibrary's, regenerated with an added f projector that was set by agreement with VASP."], "structure": {"cell": {"a": 8.475}, "sites": [["Ho", "8c", 0.25, 0.25, 0.25], ["Ni", "2a", 0, 0, 0], ["Ga", "12d", 0.25, 0, 0.5], ["Ga", "12e", 0.2878, 0, 0]], "relaxed_in": "r²SCAN", "starting_structure": "a calculated one from the Materials Project", "slab": {"atoms": 34, "thickness_A": 12.0, "surface_cell": {"a": 7.34, "b": 7.34, "gamma": 109.5}}}, "values": {"mean_surface_energy_J_per_m2": 1.19, "work_function_eV": [4.0, 4.38], "mean_tensile_surface_stress_averaged_over_directions_N_per_m": 0.7, "outer_atoms_move_out_from_slab_middle_A": [{"Ga": -0.2}, {"Ga": -0.26}]}, "ground_state": {"method": "r²SCAN", "program": "our DFT code", "energy_above_hull_meV_per_atom": 4, "magnetic_order_without_4f_moments": "none"}, "notes_on_the_results": {"notes": ["Another cut of this face gives 1.24 J/m², as the mean of its two sides."]}, "run_times": {"this_property": ["The learned potential PET-OMat, first guess at the structure, which DFT may not use (17 atoms): 8 s on 4 vCPUs (Intel Xeon).", "The learned potential PET-OMat, screening and relaxations of candidate slabs, 3 runs (at most 112 atoms): from 48 s (1 face) to 3.0 min (8 faces) on 16 vCPUs, summing to 4.7 min.", "Our DFT code, r²SCAN relaxation in a fixed cell, 5 runs (cell with vacuum): from 85 s (34 atoms, 25 k-points, 5 steps) to 13 min (102 atoms, 15 k-points, 7 steps) on 16 vCPUs (Intel Xeon), summing to 22 min.", "Our DFT code, r²SCAN single point, 10 runs: from 42 s (17 atoms, 704 k-points) to 14 min (102 atoms, 28 k-points, cell with vacuum) on 16 vCPUs (Intel Xeon), summing to 32 min.", "Together these used 16 vCPU-hours.", "These runs were for 5 cuts of its faces together."]}}